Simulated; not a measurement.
{"formula": "Ca3Cu4Si4", "space_group": "Immm", "property": "optical response and colour of a metal", "method": {"name": "r²SCAN", "program": "dft", "known_error": "In our tests on 21 metals, its reflectance near 633 nm missed the measured one by 4 percentage points in the median, but by 19 to 28 in copper, TiN and AuAl₂, and in an earlier test by 38 in VN."}, "notes": ["The spectrum is that of independent particles, without local fields or spin–orbit coupling. The free electrons' damping isn't calculated, but taken as 0.1 eV. The transitions between bands are smeared by 0.1 eV, and their lifetimes, which would smooth peaks and dips, are left out.", "A reflectance is a flat surface's at normal incidence, and the colour is that of its mirror reflection in daylight. They and ε are means over polarisations. The film is free-standing and has that mean ε, and the sunlight is AM1.5G. The sphere is far smaller than the wavelength, and a value for a range is a mean over photon energy.", "r²SCAN puts the filled d bands of Cu too high, so any transitions from them begin too low, in a true metal by some tenths of an eV.", "The lowest plasmon is taken as the first energy at which ε₁ rises through zero with an ε₂ under 2, or under 5 if that zero is sharp. The strongest peak of energy loss can lie far higher. Over 8 eV ε₁ often grazes zero, so the plasmon can be many eV wide, and another zero could have counted. Its energy hasn't been tested against measurement."], "structure": {"cell": {"a": 4.094, "b": 4.136, "c": 23.497}, "sites": [["Ca", "2a", 0, 0, 0], ["Ca", "4j", 0.5, 0, 0.1498], ["Cu", "4i", 0, 0, 0.2495], ["Cu", "4j", 0.5, 0, 0.4021], ["Si", "4i", 0, 0, 0.45], ["Si", "4j", 0.5, 0, 0.3026]], "relaxed_in": "r²SCAN", "starting_structure": "a calculated one from the Alexandria database"}, "values": {"unscreened_plasma_energy_of_free_electrons_eV": 4.5, "least_unscreened_plasma_energy_over_polarisations_eV": 3.85, "polarisation_of_plasmon_and_onset": "along a", "lowest_plasmon_eV": 14.5, "interband_onset_eV": null, "reflectance_percent": {"450 nm": 44, "550 nm": 47, "633 nm": 51, "650 nm": 51}, "permittivity_at_633_nm": {"ε1": -3.8, "ε2": 9.1}, "interband_ε2": {"0.5 eV": 53, "0.75 eV": 31, "1 eV": 30, "1.25 eV": 18, "1.5 eV": 12, "2 eV": 8.6, "3 eV": 7.4, "5 eV": 7.5}, "plasmonic_quality_−ε1/ε2_at_633_nm": 0.42, "colour_CIELAB": {"L*": 75, "a*": 2, "b*": 5, "C*": 6}, "sunlight_absorbed_by_an_opaque_piece_percent": 42, "daylight_through_a_10_nm_film_percent": 47, "width_of_hyperbolic_range_eV": 0.0, "absorption_of_a_small_sphere_in_water_um2_per_um3": {"400 to 700 nm": 26, "700 to 1350 nm": 9.2}, "mean_interband_ε2_from_800_to_2500_nm": 27}, "ground_state": {"method": "r²SCAN", "program": "dft", "energy_above_hull_meV_per_atom": 6, "magnetic_order": "none"}, "notes_on_the_results": {"notes": ["The free electrons' plasma energy is 4.50 eV (5.0 along a, 4.6 along b and 3.8 along c). The plasmon is given for light polarised along a, where the crystal conducts best. That polarisation's ε₁ first rises through zero at 2.26 eV, but with an ε₂ of 8.6 that is too damped to count as a plasmon. The lowest zero that is sharp, or has little loss, is the plasmon at 14.50 eV.", "Up to 8 eV, the mean ε₂ of the transitions between bands has a local peak of 9.6 at 2.7 eV. For light polarised along a, the ε₂ of the transitions between bands is already over 1 at 0.3 eV, the lowest energy that is looked at, so no onset is given. A clear window, in which it stays under 1 just above the plasmon, is looked for only where the plasmon lies under 5 eV.", "At 633 nm, by axis, ε is −2.5 + 9.4i along a, 4.3 + 7.7i along b and −13 + 10i along c. Depending on the polarisation, it reflects 48% along a, 32% along b and 74% along c, a contrast of 43 points by the unrounded values.", "Between 0.5 and 5 eV, a small sphere of it in water absorbs with its most prominent peak at 2.71 eV, where its cross-section for each volume is 37 μm² per μm³ and ε is −2.6 + 3.7i for the polarisation that absorbs most. By 5 eV that cross-section has risen further, to 64. The sphere's plasmon needs ε₁ near −3.5 and a small ε₂.", "From 1.58 eV to 3.08 eV, ε₁ is negative for one polarisation and positive for another, and that is the widest of several such stretches. But to count as hyperbolic it has to be larger in size than ε₂ in both, and no such range is 0.05 eV wide. Within that stretch it comes nearest at 2.52 eV, where ε is 2.7 + 10i along a, 6.6 + 8.3i along b and −5.4 + 4.6i along c."]}, "run_times": {"this_property": ["r²SCAN single point with independent-particle optics (11 atoms, 288 k-points, 74 empty bands): 25 min on 4 vCPUs (AMD EPYC)."]}}